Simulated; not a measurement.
{"formula": "HfNb2Co9", "space_group": "R-3m", "property": "relaxed structure and formation energy", "method": {"name": "r²SCAN", "program": "dft", "known_error": "On magnetic metals in our tests, it missed measured formation enthalpies by 0.08 eV per atom and volumes by 2% on average. Its competing phases and elements may have used any of our builds. Put on one zero, their energies agreed within 0.13 meV per atom in nine of ten, but about one magnetic run in fifty ended in another state."}, "notes": ["A learned potential took the relaxation's first steps, and DFT finished it. No distortion of lower symmetry was looked for, except any that an order of spins or orbitals brings, so the crystal may be unstable against one.", "The values with spin–orbit coupling rest on a further run, with no atom moved and the spins started along c. All the others leave it out.", "The hull is built from a list of measured and predicted phases of these elements, in the same method. Most of those were relaxed by a learned potential and then loosely by DFT, which in a few left the potential's cell as it was.", "In our tests the cohesive energies of 22 transition metals missed by 0.4 eV per atom on average, and a compound carries its elements' errors in proportion.", "The states at the Fermi level are averaged over about 0.1 eV.", "A label such as Co1 counts that element's sites, in the structure's order.", "The formation energy is relative to hcp Hf, bcc Nb and ferromagnetic fcc Co (lower in r²SCAN than its usual form).", "Our list of phases has no other structure of this formula, so none was compared.", "r²SCAN puts the magnetic metals Cr, Fe and Co too low in energy beside many of their compounds, so one that has been made can seem unstable, most of all where that element is among its competing phases. In our tests, the formation energies of CoSb, Co₂P, Zr₂Co, HfCo₂, FeGe, FeSi and Cr₃Si lay about 0.1 to 0.2 eV per atom above measured ones, but those of Pt's alloys with Cr or Fe (CrPt₃, FePt, FePt₃ and Fe₃Pt) lay about as far below.", "r²SCAN can give a metal moments that are too large, or that the real one lacks, and can choose the wrong order."], "structure": {"cell": {"a": 4.754, "c": 23.519}, "sites": [["Hf", "3a", 0, 0, 0], ["Nb", "6c", 0, 0, 0.1436], ["Co", "3b", 0, 0, 0.5], ["Co", "6c", 0, 0, 0.3327], ["Co", "18h", 0.1663, 0.8337, 0.2493]], "relaxed_in": "r²SCAN", "before_relaxation": {"source": "a calculated one from the Alexandria database", "space_group": "R-3m", "cell": {"a": 4.739, "c": 23.356}, "sites": [["Hf", "3a", 0, 0, 0], ["Nb", "6c", 0, 0, 0.1386], ["Co", "3b", 0, 0, 0.5], ["Co", "6c", 0, 0, 0.3345], ["Co", "18h", 0.1646, 0.8354, 0.2488]]}}, "values": {"formation_energy_eV_per_atom": -0.074, "energy_above_hull_meV_per_atom": 53, "cohesive_energy_eV_per_atom": 5.22, "band_gap_eV": 0.0, "states_at_fermi_level_per_eV_per_atom": 1.1, "unenhanced_sommerfeld_coefficient_mJ_per_K2_per_mol_of_atoms": 2.59, "density_g_per_cm3": 9.68, "volume_Å3_per_atom": 12.79, "magnetic_order": "ferromagnetic", "kind_of_order_is_decided_in_this_method": true, "net_moment_μB_per_formula_unit": 13.7, "formation_energy_with_spin_orbit_eV_per_atom": -0.076, "band_gap_with_spin_orbit_eV": 0.0, "states_at_fermi_level_with_spin_orbit_per_eV_per_atom": 1.11, "dimensions_of_bonding": 3, "is_polar": false, "nearest_neighbours_Å": {"Co–Co": 2.37, "Hf–Co": 2.74, "Nb–Co": 2.76}, "neighbours": {"Hf": "18 Co (6 at 2.74 and 12 at 3.09 Å) and 2 Nb at 3.38 Å", "Nb": "12 Co (6 at 2.76, 3 at 2.80 and 3 at 2.84 Å), 3 Nb at 2.95 Å and 1 Hf at 3.38 Å", "Co1": "6 Co at 2.38 Å and 6 Nb at 2.80 Å [icosahedron]", "Co2": "9 Co (3 at 2.39, 3 at 2.42 and 3 at 2.74 Å) and 3 Hf at 2.74 Å", "Co3": "7 Co at 2.37 to 2.42 Å, 3 Nb (2 at 2.76 and 1 at 2.84 Å) and 2 Hf at 3.09 Å [icosahedron]"}, "lowest_mixture_of_other_formulas": [{"formula": "Hf6Co23", "space_group": "Fm-3m", "share_of_atoms": 0.403, "formation_energy_eV_per_atom": -0.211, "structure_is_from": "the Materials Project"}, {"formula": "NbCo", "space_group": "Pm-3m", "share_of_atoms": 0.333, "formation_energy_eV_per_atom": -0.127, "structure_is_from": "the Materials Project"}, {"formula": "Co", "share_of_atoms": 0.264}], "energy_above_that_mixture_meV_per_atom": 53}, "run_times": {"relaxation_and_ground_state": ["The learned potential PET-OMat, first guess at the structure, which DFT may not use (12 atoms): 6 s on 4 vCPUs (AMD EPYC).", "r²SCAN single point, 2 runs (12 atoms, spin-polarised): 50 s (64 k-points) and 95 s (256 k-points, light settings) on 4 vCPUs (Intel Xeon).", "r²SCAN relaxation, 4 runs (12 atoms, 256 k-points, spin-polarised): from 14 s (8 steps) to 42 s (9 steps) on 16 vCPUs, summing to 2.1 min.", "r²SCAN single point, 8 runs (12 atoms): from 10 s (256 k-points, light settings) to 57 s (256 k-points, spin-polarised, light settings) on 4 vCPUs (Intel Xeon), summing to 4.7 min.", "r²SCAN single point, 10 runs (spin-polarised): from 10 s (12 atoms, 578 k-points) to 41 s (24 atoms, 128 k-points, light settings) on 16 vCPUs, summing to 3.5 min.", "r²SCAN single point with band energies (12 atoms, 784 k-points, bands at 154 k-points, spin-polarised): 67 s on 16 vCPUs (Intel Xeon).", "r²SCAN single point with density of states (12 atoms, 108 k-points, 864-point k-mesh for the density of states, spin-polarised): 17 s on 16 vCPUs (Intel Xeon).", "r²SCAN+SOC single point with density of states (12 atoms, 108 k-points, 864-point k-mesh for the density of states): 24 s on 16 vCPUs (AMD EPYC).", "Together these used 2.5 vCPU-hours."]}}